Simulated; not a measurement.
{"formula": "Ba3Fe2TiO9", "space_group": "P6_3mc", "property": "magnetic ordering temperature, exchange couplings and magnons", "method": {"name": "r²SCAN+U (U = 2.5 eV on Fe and 1.4 eV on Ti) fit to collinear orders' energies, with a classical Monte Carlo", "program": "The DFT code and UppASD 6.0.2", "known_error": "On oxides and fluorides with a U it was mostly too low, and came within a quarter of the measured ordering temperature for 7 of 9 in our first test but only 1 of 11 in a second, where it gave 0.1 to 2 times the measured one, and it was far too high for a ferromagnetic iodide."}, "notes": ["These values belong to the calculated collinear order, which may well not be the real one, and another order would have others.", "The couplings are from the energies of collinear orders, with the relaxed crystal held. 12 runs were made, in cells of up to 60 atoms. The k-meshes have 45 to 75 points.", "The magnons are from linear spin-wave theory without anisotropy.", "The Curie–Weiss temperature is much rougher than an ordering temperature, and can have the wrong sign where couplings compete.", "A coupling's neighbours are the number of such pairs that an atom of its first site has, on average.", "With a U the couplings and magnons may still be too strong. Classical spins order too low, which can hide that in the temperature.", "An element's sites are numbered as they come in the structure.", "The remaining notes are on the crystal's structure and ground state.", "In our tests on oxides, the gap in r²SCAN with a U missed measured ones by 0.5 eV on average, and was about as often too wide as too narrow.", "r²SCAN+U can choose the wrong magnetic order, or give one to a crystal that really has none."], "values": {"neel_temperature_K": 117, "mean_field_temperature_K": 263, "curie_weiss_temperature_K": 226, "model_keeps_the_order": true, "magnon_bandwidth_meV": 80, "fastest_magnon_speed_km_per_s": 1.6, "slowest_magnon_speed_km_per_s": 0.81, "mean_spins_with_what_they_induce_μB": {"Fe1": 5.0, "Fe2": 3.0}, "chief_couplings": [{"pair": "Fe1–Fe2", "distance_Å": 3.94, "neighbours": 3, "spins": "parallel", "J_meV": 24.7}, {"pair": "Fe1–Fe2", "distance_Å": 5.8, "neighbours": 3, "spins": "opposed", "J_meV": -0.6}, {"pair": "Fe1–Fe1", "distance_Å": 5.7, "neighbours": 6, "spins": "parallel", "J_meV": -0.6}, {"pair": "Fe1–Fe1", "distance_Å": 6.96, "neighbours": 2, "spins": "opposed", "J_meV": 0.25}, {"pair": "Fe2–Fe2", "distance_Å": 5.7, "neighbours": 6, "spins": "parallel", "J_meV": -2.0}]}, "structure": {"cell": {"a": 5.699, "c": 13.914}, "sites": [["Ba", "2a", 0, 0, 0], ["Ba", "2b", "1/3", "2/3", 0.1519], ["Ba", "2b", "1/3", "2/3", 0.8338], ["Fe", "2a", 0, 0, 0.247], ["Fe", "2b", "1/3", "2/3", 0.5906], ["Ti", "2b", "1/3", "2/3", 0.3972], ["O", "6c", 0.1672, 0.8328, 0.3314], ["O", "6c", 0.1723, 0.8277, 0.6662], ["O", "6c", 0.48, 0.52, 0.5038]], "relaxed_in": "r²SCAN+U (U = 2.5 eV on Fe and 1.4 eV on Ti)", "starting_structure": "a calculated one from the Materials Project"}, "ground_state": {"method": "r²SCAN+U", "program": "dft", "energy_above_hull_meV_per_atom": 10, "magnetic_order": "antiferromagnetic"}, "notes_on_the_results": {"notes": ["They are fitted to E = −Σ J e·e over pairs of unit vectors, so a positive J favours parallel spins. There are 7 couplings, out to 7.7 Å, which take in those of longer bonds. Of the couplings, 2 are too small to tell from none, and taken as none. The fit misses the energies by 0.17 meV per spin, where those energies span 76 meV per spin.", "All of one atom's couplings add up to: Fe1 +72.0, Fe2 +63.8 meV. In such a sum each counts as positive where it favours this order. In the model, parallel spins lie 1.6 meV per spin above this order, with the structure held.", "In the model this order is stable against every small turn, so no spiral, canting or other order lies lower.", "With the same couplings, quantum spins that all had one S would have mean-field and Curie–Weiss temperatures (S + 1)/S times as large as these classical ones. But the model's moments differ in size, and if the real spins do too, no such factor holds."]}, "run_times": {"this_property": ["r²SCAN+U single point, 12 runs (spin-polarised): from 17 s (30 atoms, 75 k-points) to 99 s (60 atoms, 45 k-points) on 16 vCPUs, summing to 12 min.", "UppASD, classical Heisenberg Monte Carlo temperature scan with the model's ground state and spin waves (4 spins and 26 couplings per cell, supercells of some thousands of spins): 22 s on 16 vCPUs (AMD EPYC).", "Together these used 3.2 vCPU-hours."]}}